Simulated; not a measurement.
{"formula": "TiCrB4", "space_group": "P6/mmm", "property": "magnetic ground state among collinear orders", "method": {"name": "r²SCAN", "program": "dft", "known_error": "On metals of V to Ni other than oxides and halides in our tests, it told rightly whether a magnet has a net moment or is an antiferromagnet in 82 of 96, made strong magnets' net moments 14% too large on average, and gave moments to 13 of 22 that have no magnetic order. Its competing phases and elements may have used any of our builds. Put on one zero, their energies agreed within 0.13 meV per atom in nine of ten, but about one magnetic run in fifty ended in another state."}, "notes": ["The moments are spins alone, and a site's is that within a sphere whose radius is about 0.4 of its atom's shortest bond.", "The polarisation is averaged over about 0.1 eV.", "Moments that are too large can reverse the polarisation's sign, as they do in iron.", "r²SCAN puts the magnetic metals Cr, Fe and Co too low in energy beside many of their compounds, so one that has been made can seem unstable, most of all where that element is among its competing phases.", "In our tests r²SCAN made most magnetic metals' net moments too large, a few by over half. A weak moment can be several times too large, and even a large one may not be real."], "caution": "Some of these results are doubtful; see the notes after them.", "values": {"magnetic_order": "ferromagnetic", "kind_of_order_is_decided_in_this_method": true, "net_moment_μB_per_formula_unit": 2.0, "magnetisation_T": 0.47, "site_moments_μB": {"Ti": -0.08, "Cr": 2.05}, "spin_polarisation_at_fermi_level_percent": 61, "list_of_orders": [{"order": "parallel spins", "energy_meV_per_magnetic_atom": 0}, {"order": "spins opposed in none of the Cr–Cr pairs at 3.02 Å and half at 6.21 Å", "energy_meV_per_magnetic_atom": 23}, {"order": "spins opposed in 2/3 of the Cr–Cr pairs at 3.02 Å and none at 6.21 Å", "energy_meV_per_magnetic_atom": 38}, {"order": "spins opposed in none of the Cr–Cr pairs at 3.02 Å and all at 6.21 Å", "energy_meV_per_magnetic_atom": 39}]}, "structure": {"cell": {"a": 3.019, "c": 6.207}, "sites": [["Ti", "1a", 0, 0, 0], ["Cr", "1b", 0, 0, 0.5], ["B", "4h", "1/3", "2/3", 0.2587]], "relaxed_in": "r²SCAN", "starting_structure": "a calculated one from the Materials Project"}, "ground_state": {"method": "r²SCAN", "program": "dft", "energy_above_hull_meV_per_atom": 14}, "notes_on_the_results": {"notes": ["By their coarse meshes of k-points, the list's energies can be several meV off.", "This is the lowest state found from 12 collinear starts. The list's distances and energies, per Cr, are from rougher runs with fewer k-points, on the structure relaxed from parallel spins. With the two compared states relaxed and with the full k-points, the best other state of short period (spins opposed in 2/3 of the pairs at 3.02 Å and none at 6.21 Å) lies 25 meV per Cr higher. An order that turns over less often, as with two layers up and two down, or unevenly, as with one spin in four, lies closer to parallel spins, at +23 meV per Cr in the rougher runs, but isn't counted as the best other state. The list leaves out further states, from +64 up."]}}